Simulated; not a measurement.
{"formula": "Sr2GaAl2", "space_group": "C2/m", "property": "Bader charges", "method": {"name": "r²SCAN, with Bader's analysis of the density", "program": "our DFT code", "known_error": "In our tests on over 100 crystals, our DFT code's and VASP's mean charges of an element differed by 0.01 e in the median, and by about 0.3 e at most, in perchlorates, where our DFT code's match a calculation with all the electrons."}, "notes": ["Sites are numbered by element in the order of the structure's list, and are given only where an element's atoms differ by 0.05 e or more.", "A Bader charge is not an oxidation state: in a salt it's usually smaller, and in an alloy it also counts how the atoms share the space.", "Our own script averages the atoms' charges, and gives any maximum of the density on a bond between two like atoms of a non-metal or metalloid to those atoms.", "Electrons between the atoms, as in an electride, count as an atom's unless the density has a maximum there."], "values": {"mean_charges_e": {"Sr": 1.32, "Ga": -1.99, "Al": -0.32}, "charges_of_unlike_sites_e": {"Sr1": 1.28, "Sr2": 1.36, "Al1": 0.15, "Al2": -0.8}, "mean_basin_volumes_Å3": {"Sr": 22.4, "Ga": 38.1, "Al": 31.4}}, "structure": {"cell": {"a": 12.311, "b": 4.392, "c": 11.767, "beta": 113.58}, "sites": [["Sr", "4i", 0.1101, 0, 0.3953], ["Sr", "4i", 0.289, 0, 0.858], ["Ga", "4i", 0.4419, 0, 0.1873], ["Al", "4i", 0.033, 0, 0.9086], ["Al", "4i", 0.3959, 0, 0.3855]], "relaxed_in": "r²SCAN", "starting_structure": "a calculated one from the Alexandria database"}, "ground_state": {"method": "r²SCAN", "program": "our DFT code", "energy_above_hull_meV_per_atom": 49, "magnetic_order": "none"}, "run_times": {"this_property": ["Our DFT code, r²SCAN single point with Bader charges (10 atoms, 384 k-points): 10 s on 16 vCPUs (AMD EPYC)."]}}